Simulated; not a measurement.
{"formula": "CaAu2InGa", "space_group": "P4/nmm", "property": "optical response and colour of a metal", "method": {"name": "r²SCAN", "program": "dft", "known_error": "In our tests on 21 metals, its reflectance near 633 nm missed the measured one by 4 percentage points in the median, but by 19 to 28 in copper, TiN and AuAl₂, and in an earlier test by 38 in VN."}, "notes": ["The spectrum is that of independent particles, without local fields or spin–orbit coupling. The free electrons' damping isn't calculated, but taken as 0.1 eV. The transitions between bands are smeared by 0.1 eV, and their lifetimes, which would smooth peaks and dips, are left out.", "A reflectance is a flat surface's at normal incidence, and the colour is that of its mirror reflection in daylight. They and ε are means over polarisations. The film is free-standing and has that mean ε, and the sunlight is AM1.5G. The sphere is far smaller than the wavelength, and a value for a range is a mean over photon energy.", "r²SCAN puts the filled d bands of Au too high, so any transitions from them begin too low, in a true metal by some tenths of an eV.", "The lowest plasmon is taken as the first energy at which ε₁ rises through zero with an ε₂ under 2, or under 5 if that zero is sharp. The strongest peak of energy loss can lie far higher. Over 8 eV ε₁ often grazes zero, so the plasmon can be many eV wide, and another zero could have counted. Its energy hasn't been tested against measurement."], "values": {"unscreened_plasma_energy_of_free_electrons_eV": 5.43, "least_unscreened_plasma_energy_over_polarisations_eV": 2.95, "polarisation_of_plasmon_and_onset": "across c", "lowest_plasmon_eV": 10.51, "interband_onset_eV": null, "reflectance_percent": {"450 nm": 61, "550 nm": 75, "633 nm": 73, "650 nm": 73}, "permittivity_at_633_nm": {"ε1": -16, "ε2": 15}, "interband_ε2": {"0.5 eV": 97, "0.75 eV": 65, "1 eV": 37, "1.25 eV": 26, "1.5 eV": 22, "2 eV": 14, "3 eV": 5.3, "5 eV": 5.3}, "plasmonic_quality_−ε1/ε2_at_633_nm": 1.0, "colour_CIELAB": {"L*": 89, "a*": -4, "b*": 11, "C*": 12}, "sunlight_absorbed_by_an_opaque_piece_percent": 27, "daylight_through_a_10_nm_film_percent": 33, "width_of_hyperbolic_range_eV": 0.0, "absorption_of_a_small_sphere_in_water_um2_per_um3": {"400 to 700 nm": 28, "700 to 1350 nm": 3.7}, "mean_interband_ε2_from_800_to_2500_nm": 46}, "structure": {"origin_choice": 2, "cell": {"a": 4.45, "c": 11.188}, "sites": [["Ca", "2c", 0.25, 0.25, 0.2678], ["Au", "2a", 0.75, 0.25, 0], ["Au", "2c", 0.25, 0.25, 0.6189], ["In", "2c", 0.25, 0.25, 0.8577], ["Ga", "2b", 0.75, 0.25, 0.5]], "relaxed_in": "r²SCAN", "starting_structure": "a calculated one from the Open Quantum Materials Database"}, "ground_state": {"method": "r²SCAN", "program": "dft", "energy_above_hull_meV_per_atom": 59, "magnetic_order": "none"}, "notes_on_the_results": {"notes": ["The free electrons' plasma energy is 5.43 eV (6.3 across c and 3.0 along c). The plasmon is given for light polarised across c, where the crystal conducts best. With the transitions between bands, the lowest plasmon lies at 10.51 eV, where that polarisation's ε₁ rises through zero and ε₂, with the free electrons' part, is 1.2.", "Up to 8 eV, the mean ε₂ of the transitions between bands has a local peak of 8.0 at 3.6 eV. For light polarised across c, the ε₂ of the transitions between bands is already over 1 at 0.3 eV, the lowest energy that is looked at, so no onset is given. A clear window, in which it stays under 1 just above the plasmon, is looked for only where the plasmon lies under 5 eV.", "At 633 nm, depending on the polarisation, it reflects 75% across c and 71% along c, a contrast of 4 points.", "The absorption of a small sphere of it in water has no strong, clear peak between 0.5 and 5 eV, but rises to 87 μm² per μm³ by 5 eV. The sphere's plasmon needs ε₁ near −3.5 and a small ε₂.", "From 2.96 eV to 3.46 eV, ε₁ is negative for one polarisation and positive for another, and that is the widest of several such stretches. But to count as hyperbolic it has to be larger in size than ε₂ in both, and no such range is 0.05 eV wide. Within that stretch it comes nearest at 3.08 eV, where ε is −3.2 + 5.3i across c and 0.85 + 7.4i along c."]}, "run_times": {"this_property": ["r²SCAN single point with independent-particle optics (10 atoms, 256 k-points, 128-point k-mesh for the optics, 151 bands, k·p interpolation between the k-points): 1.8 min on 4 vCPUs (AMD EPYC)."]}}